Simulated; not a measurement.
{"property": "capture of carriers at a defect's level", "host": "Hf₀.₅Zr₀.₅O₂ in hafnia's polar orthorhombic form, with Hf and Zr in alternate (001) planes", "formula": "HfZrO4", "space_group": "Pc", "defect": "Al on a site of Zr next to Y on a site of Zr", "symbol": "Al_Zr–Y_Zr", "level": "(-1/-2)", "series": ["Capture at the levels of Al_Zr–Y_Zr in Hf₀.₅Zr₀.₅O₂ in hafnia's polar orthorhombic form, with Hf and Zr in alternate (001) planes", "Capture at the (-1/-2) level of Al_Zr in Hf₀.₅Zr₀.₅O₂ in hafnia's polar orthorhombic form, with Hf and Zr in alternate (001) planes, alone and with a neighbouring defect", "Capture at the (-1/-2) level of Y_Zr in Hf₀.₅Zr₀.₅O₂ in hafnia's polar orthorhombic form, with Hf and Zr in alternate (001) planes, alone and with a neighbouring defect"], "method": "Every value is calculated by DFT, and not measured, in our plane-wave PAW DFT code. Each is under its method's name: the screened hybrid HSE06; DD-r²SCAN, which is r²SCAN with a share of 1/ε∞ = 0.205 of unscreened exact exchange; the middle-range hybrid HISS; or plain r²SCAN, whose gap is too narrow. The cell has 144 sites, on r²SCAN's lattice, with one mean-value k-point and smooth cutoffs centred on 510 eV (HSE06 and HISS) and 540 eV (DD-r²SCAN and r²SCAN). Each charge's start came from a search of many sites, shapes and spins in r²SCAN and HSE06, on an earlier build. HSE06 relaxed those starts. To find two states that a downhill path joins, one charge's structure is then given the other charge and relaxed. Each method relaxed both states at those spins, and followed each along the line through the minima, with closed shells kept unpolarised. Lower electronic states were searched for at both minima's structures, and not at the other points. The points take a looser SCF tolerance than the default, which moved a test's energy by under 0.2 meV. Where the carrier leaves its orbital on the defect, the difference of the two curves is extended as a straight line. Levels have Kumagai and Oba's correction (Phys. Rev. B 89, 195205), and count from that method's own band edges. The ions beyond the cell are added, as a second vibration that a point charge displaces, to the relaxation energies, Huang–Rhys factors, light, barriers and cross-sections. Cross-sections follow Alkauskas, Yan and Van de Walle (Phys. Rev. B 90, 075202), on each method's anharmonic curves. All take HSE06's electron–phonon coupling with the bands within 26 meV of the edge, uncorrected for the cell's charge, and a point charge's Sommerfeld factor at HSE06's harmonic mean mass. That analysis is by our own code. There is no spin–orbit coupling, dispersion term, vibrational entropy or narrowing of the gap by vibrations.", "lab_check": {"result": "This kind missed most of the marks that were set before it was compared with measurements. Only its levels passed. The figures are HSE06's, mostly for Si, Ge and GaN, and no gate oxide or silicon nitride was checked.", "levels": "Passed in HSE06 and DD-r²SCAN, and missed in the other two. 55 of 57 were found, and missed by 0.13 eV on average (10% of the gap), and by up to 0.67. DD-r²SCAN's missed by 0.13, HISS's by 0.18 and r²SCAN's by 0.28. Differences within a host missed by 0.14 eV, which is 90% of their mean size, though those over 0.2 eV had the right sign in 93% of pairs. The only three in oxides (Ga₂O₃ and ZnO) were all about 0.4 eV too shallow (34 to 71% of their depth). HSE06's gaps of GaN and AlN are 8% too narrow, and the other hybrids' 5 to 16% too wide. Oxides' gaps may be further off.", "relaxation_energies": "Missed. 20 were too large by 0.17 eV on average (53% of the measured mean), as an offset and not a factor, and the other hybrids' were larger still. In GaN about 0.07 eV of that comes from how the measured ones are defined. Changes within a host were good to 28%, and those over 0.1 eV had the right sign in 96% of pairs. Ten phonon energies were 37% too low, largely as they leave out the ions beyond the cell.", "light": "Missed. All 16 energies were too low, by 0.45 eV on average (17%; DD-r²SCAN's missed by 12% and HISS's by 11%) and by up to 1.3 in ZnO, though changes over 0.2 eV within a host all had the right sign. Ten widths in GaN were within 11% on average, but their order was unreliable.", "cross_sections": "Missed badly. 30 of 44 got a value. The 16 that release under three times their relaxation energy were off by a median factor of 10, and by up to 10⁵. The other 14 were off by a median factor of about 6,000, and by up to 10¹⁰ or more, nearly all too low, as were all 7 at attractive centres.", "barriers": "Missed. The cross-sections' own had a value for only 11, which missed by 0.02 eV on average, or as much as their size. Of the 16 classical barriers on the curves, 8 were under 0.1 eV, and the rest were 0.12 to 2.3 eV. So a high barrier or a small cross-section here doesn't show that the real capture is slow."}, "known_error": "A random sample, of 69 levels of 25 defects, was repeated in HSE06 in a cell about twice as large, at one k-point. In gaps over 2 eV the levels moved by 0.3% of the gap on average, the relaxation energies by 1.5% of their mean and the barriers by 5% of theirs. In narrower gaps those were 1.3%, 7% and 27%, the last mostly in a few cases. Cross-sections typically moved under twofold, but at worst by over 10⁵ (in Ge). By the later, fuller set of those repeats, about one in nine distances between the minima, and one in seven Huang–Rhys factors, moved by 10% or more. Searching 26 crossings in all coordinates changed their barriers by about 20% of their mean, and lowered 5 by over 0.1 eV. In a small cell, VASP's HSE06 repeated 172 sums of the two relaxation energies to 0.3% of their mean in the wider gaps, and to 0.5% in the narrower. In one more it ended in another electronic state, and was 55% higher. A barrier that rests on an extended curve is rough. Searching 61 defects again, with three times the random moves, found a lower state at 7 of their 183 stable charges (4%).", "definitions": "Q is the mass-weighted distance along the straight line from the higher charge's minimum (x = 0) to the lower's (x = 1). A charge's relaxation energy is its energy at the other's structure above its own minimum. Its phonon energy is from the cell's curvature along Q about that minimum, and its Huang–Rhys factor counts the phonons in its relaxation. A barrier on the curves is the least classical energy at which the two states meet, with the carrier at its band's edge. Tunnelling or a crossing off the line can make a real activation energy far lower, and a repulsive centre's field adds to it. Marcus's is (released − λ)²/4λ, for the mean relaxation energy λ, where the two are within twofold. A capture is inverted if it releases more than the final charge's relaxation energy. Light's energies are vertical ones, between the level and that band's edge. They're given where they lie in the gap and both charges keep the carrier on the defect, and don't show that it glows. A width is at half height, for a Gaussian. It takes one vibration along the line for all those in the cell, and so is narrower than they would give wherever soft and stiff ones both take part. A cross-section is for direct capture by many phonons alone, into one final structure, and is the coefficient over √(3kT/m), with the density-of-states mass. It leaves out capture through excited or hydrogen-like states, other vibrations, Auger capture and light, so a real one can be far larger. The carrier is taken to be in its band, though many oxides trap holes by themselves. A host's atom between the sites, with an empty site beside it, has sometimes just swung aside by about 1 Å, with its bonds whole. A small v is a vacancy.", "notes_with_values_in_HSE06_unless_they_name_another_method": ["In this host HSE06 traps a hole with no defect, about 0.35 eV from its band's edge. So a defect binds one only by as much as its level is deeper than that.", "Some of these results are doubtful; see the notes after them."], "band_gap_eV": {"HSE06": 5.62, "DD-r²SCAN": 6.33, "HISS": 6.49, "r²SCAN": 4.47}, "level_above_valence_band_eV": {"HSE06": 1.28, "DD-r²SCAN": 1.71, "HISS": 1.85, "r²SCAN": 0.61}, "distance_between_the_minima_u½Å": {"HSE06": 3.27, "DD-r²SCAN": 3.47, "HISS": 3.54, "r²SCAN": 2.88}, "longest_move_of_an_atom_Å": {"HSE06": 0.21, "DD-r²SCAN": 0.22, "HISS": 0.23, "r²SCAN": 0.18}, "part_of_each_relaxation_energy_from_ions_beyond_the_cell_eV": 0.29, "states": [{"charge": -1, "net_spin_μB": 1, "structure_in_HSE06": "One Al lies 0.36 Å from a 7-fold site of Zr, with 6 O at 1.91 to 2.01 Å. One Y lies on a 7-fold site of Zr, with 8 O at 2.14 to 3.04 Å. Those two atoms are 3.98 Å apart.", "relaxation_is_a_rough_one_from_an_extended_curve_in": "r²SCAN", "relaxation_energy_eV": {"HSE06": 1.26, "DD-r²SCAN": 1.38, "HISS": 1.57, "r²SCAN": 1.06}, "phonon_energy_meV": {"HSE06": 29, "DD-r²SCAN": 28, "HISS": 29, "r²SCAN": 29}, "Huang_Rhys_factor": {"HSE06": 37.0, "DD-r²SCAN": 42.0, "HISS": 47.0, "r²SCAN": 30.0}}, {"charge": -2, "net_spin_μB": 0, "structure_in_HSE06": "One Al lies on a 7-fold site of Zr, with 6 O at 1.87 to 2.11 Å. One Y lies on a 7-fold site of Zr, with 8 O at 2.14 to 3.07 Å. Those two atoms are 3.75 Å apart.", "relaxation_energy_eV": {"HSE06": 1.55, "DD-r²SCAN": 1.54, "HISS": 1.6, "r²SCAN": 1.36}, "phonon_energy_meV": {"HSE06": 33, "DD-r²SCAN": 32, "HISS": 32, "r²SCAN": 34}, "Huang_Rhys_factor": {"HSE06": 42.0, "DD-r²SCAN": 43.0, "HISS": 45.0, "r²SCAN": 35.0}}], "electron_capture": {"reaction": "Al_Zr–Y_Zr(-1) + e⁻ → Al_Zr–Y_Zr(-2)", "centre": "repulsive", "energy_released_eV": {"HSE06": 4.33, "DD-r²SCAN": 4.62, "HISS": 4.64, "r²SCAN": 3.85}, "Marcus's_barrier_eV": {"HSE06": 1.53, "DD-r²SCAN": 1.71, "HISS": 1.48, "r²SCAN": 1.45}, "emitted_light_eV": {"HSE06": 2.78, "DD-r²SCAN": 3.09, "HISS": 3.04, "r²SCAN": 2.49}, "its_width_at_0_K_eV": {"HSE06": 0.6, "DD-r²SCAN": 0.57, "HISS": 0.57, "r²SCAN": 0.59}, "absorbed_light_that_frees_the_carrier_eV": {"HSE06": 5.59, "DD-r²SCAN": 6.01, "HISS": 6.21}, "direct_multiphonon_cross_section_at_300_K_cm²": {"HSE06": "under 1e-24", "DD-r²SCAN": "under 1e-24", "HISS": "under 1e-24", "r²SCAN": "under 1e-24"}, "in_HSE06": {"coupling_eV_per_u½Å": 0.0049, "coupling_taken_at": "Al_Zr–Y_Zr(-2)", "Sommerfeld_factor_at_300_K": 0.015}}, "hole_capture": {"reaction": "Al_Zr–Y_Zr(-2) + h⁺ → Al_Zr–Y_Zr(-1)", "centre": "attractive", "energy_released_eV": {"HSE06": 1.28, "DD-r²SCAN": 1.71, "HISS": 1.85, "r²SCAN": 0.61}, "barrier_rests_on_an_extended_curve_in": "DD-r²SCAN, HISS and r²SCAN", "barrier_on_the_curves_eV": {"HSE06": 0.0, "DD-r²SCAN": 0.03, "HISS": 0.02, "r²SCAN": 0.05}, "Marcus's_barrier_eV": {"HSE06": 0.0, "DD-r²SCAN": 0.01, "HISS": 0.01, "r²SCAN": 0.07}, "emitted_light_eV": {"DD-r²SCAN": 0.32, "HISS": 0.29}, "absorbed_light_that_frees_the_carrier_eV": {"HSE06": 2.84, "DD-r²SCAN": 3.24, "HISS": 3.45, "r²SCAN": 1.97}, "doubts_on_the_cross_section": "A value over 1.7e-14 cm² passes what s-wave scattering allows at 300 K, so it only shows that the capture is very fast.", "direct_multiphonon_cross_section_at_300_K_cm²": {"HSE06": 6e-13, "DD-r²SCAN": 3.1e-13, "HISS": 3.8e-13, "r²SCAN": 6.3e-14}, "its_range_among_the_hybrids_in_decades": 0.3, "in_HSE06": {"coupling_eV_per_u½Å": 0.029, "coupling_taken_at": "Al_Zr–Y_Zr(-1)", "Sommerfeld_factor_at_300_K": 18.0, "coefficient_at_300_K_cm³_per_s": 4.4e-06, "cross_section_cm²": {"150 K": 1.3e-12, "450 K": 3.6e-13}, "its_activation_energy_near_300_K_eV": -0.03}}, "agreement_between_methods": {"the_level_lies": {"in the gap's lower half": "HSE06, DD-r²SCAN, HISS and r²SCAN"}, "the_lower_barrier_on_the_curves_is": {"the hole's": "HSE06, DD-r²SCAN, HISS and r²SCAN"}, "the_electron's_capture_is": {"inverted": "HSE06, DD-r²SCAN, HISS and r²SCAN"}, "the_hole's_capture_is": {"inverted": "HSE06, DD-r²SCAN and HISS", "not inverted": "r²SCAN"}, "range_of_λ_among_the_hybrids_as_percent_of_its_mean": 12}, "atoms_in_HSE06": {"orbital_that_takes_the_carrier": "By Löwdin's projections at x = 0.5 and one k-point, which can make like atoms differ, it has 63% on O1 (mostly p) and 18% on O5 (mostly p), and 2% on the half of the atoms that is furthest from the defect.", "bonds_and_near_distances_that_change_most_Å_from_-1_to_-2": ["O1–O5 2.32 → 2.61", "O1–Y1 2.567 → 2.327", "Hf1–O1 2.311 → 2.076", "O14–Hf1 2.208 → 2.382", "O3–Al1 1.937 → 2.106", "O13–Hf1 2.109 → 2.215", "O4–Al1 1.946 → 2.046"], "columns": "atom | place at x = 0, in Å from the defect's middle | move to x = 1, in Å | moments at x = 0 and 1, in μB | Bader charges likewise", "nearest_atoms": ["Al1 | -1.46 1.35 0.09 | 0.05 -0.18 -0.10 | 0.01 0.00 | 2.59 2.58", "Y1 | 1.46 -1.35 -0.09 | -0.05 0.05 -0.02 | 0.01 0.00 | 2.27 2.27", "O1 | -0.59 -0.04 -0.90 | 0.14 -0.12 -0.02 | 0.71 0.00 | -1.00 -1.51", "O2 | -1.80 0.30 1.67 | -0.01 -0.04 -0.05 | 0.00 0.00 | -1.47 -1.48", "O3 | -2.51 2.61 1.12 | 0.02 -0.01 -0.02 | 0.00 0.00 | -1.46 -1.43", "O4 | 0.03 2.25 0.96 | 0.03 -0.04 -0.01 | 0.00 0.00 | -1.48 -1.47", "O5 | -2.89 0.28 -0.80 | -0.12 0.03 -0.01 | 0.19 0.00 | -1.33 -1.44", "O6 | -2.15 2.57 -1.34 | 0.03 -0.05 -0.02 | 0.00 0.00 | -1.47 -1.47", "O7 | 2.28 0.43 -0.96 | 0.09 -0.01 -0.03 | 0.02 0.00 | -1.38 -1.38", "O8 | 2.86 -2.46 1.16 | -0.01 0.01 -0.01 | 0.00 0.00 | -1.40 -1.40", "O9 | 0.81 -0.38 1.83 | 0.01 -0.01 0.03 | 0.00 0.00 | -1.38 -1.38", "O10 | 0.30 -2.71 -1.46 | 0.01 -0.05 0.02 | 0.00 0.00 | -1.42 -1.42", "O11 | 0.12 -2.78 1.17 | -0.01 -0.01 0.01 | 0.00 0.00 | -1.40 -1.39", "O12 | 3.07 -2.45 -1.47 | 0.00 0.00 -0.01 | 0.00 0.00 | -1.39 -1.39", "Hf1 | -0.91 -1.41 -2.74 | 0.04 0.10 0.14 | 0.00 0.00 | 2.78 2.77", "O13 | 0.15 -2.74 -3.98 | 0.01 0.02 0.03 | 0.00 0.00 | -1.39 -1.40", "O14 | -2.46 -2.40 -3.95 | -0.02 -0.01 0.00 | 0.00 0.00 | -1.39 -1.39"]}, "curves_in_HSE06": {"columns": "x | Q in u½Å | the cell's energy in eV above its own minimum, of Al_Zr–Y_Zr(-1) | of Al_Zr–Y_Zr(-2). Brackets mark a point that the curve leaves out, as one charge's electrons are changing their state there or before it, and a dash one that wasn't obtained.", "points": ["-1.46 | -4.75 | 2.619 | 7.261", "-1.09 | -3.56 | 1.415 | 5.307", "-0.73 | -2.38 | 0.611 | 3.660", "-0.36 | -1.18 | 0.147 | 2.306", "0.00 | 0.00 | 0.000 | 1.267", "0.25 | 0.82 | 0.067 | 0.725", "0.50 | 1.63 | 0.264 | 0.329", "0.75 | 2.45 | 0.579 | 0.084", "1.00 | 3.27 | 0.971 | 0.000", "1.32 | 4.33 | (1.259) | 0.152", "1.64 | 5.36 | – | 0.617", "1.95 | 6.37 | – | 1.420", "2.26 | 7.38 | – | 2.624"]}, "host_crystal": {"primitive_cell_Å": ["0.0000 5.0511 0.0000", "-0.0077 0.0000 5.0781", "5.2654 0.0000 -0.0080"], "supercell_matrix": [[-2, 1, -1], [1, -2, -1], [-1, -2, 1]], "nearest_image_Å": 12.5, "means_over_directions_in_r²SCAN": {"optical_permittivity": 4.88, "static_permittivity": 23.6, "mean_longitudinal_optical_phonon_meV": 83}, "masses_of_one_band_and_valley_in_HSE06": {"electron": {"density_of_states": 1.8, "harmonic_mean": 1.8}, "hole": {"density_of_states": 2.5, "harmonic_mean": 1.7}}}, "notes_on_the_results": {"notes_with_values_in_HSE06_unless_they_name_another_method": ["Al_Zr–Y_Zr(-1) is never the lowest charge (a negative U), by at least 0.22 eV: 0 and -2 are equal at 1.47 eV from the valence band's edge.", "This Al_Zr–Y_Zr(-2) lies 0.04 eV above the lowest that was found at that charge.", "In the search for starts this pair at -2 lay above its separated parts at every Fermi level, so there it isn't bound, and would last only while they can't move."]}, "run_times": ["HSE06 relaxation and search for lower electronic states in our DFT code, 3 runs (144 atoms): 29 to 57 s each on one H100.", "HSE06 in our DFT code: both charges' relaxations, the points of both curves, and the searches for lower electronic states (144 atoms): 217 s on one H100.", "HSE06 relaxation of the perfect supercell, and band edges in the primitive cell, in our DFT code (144 atoms): 24 s on one H200.", "HSE06 electron–phonon couplings with the band edges in our DFT code (144 atoms): 148 s on one H100.", "DD-r²SCAN in our DFT code: both charges' relaxations, the points of both curves, and the searches for lower electronic states (144 atoms): 275 s on one H100.", "DD-r²SCAN relaxation of the perfect supercell, and band edges in the primitive cell, in our DFT code (144 atoms): 24 s on one H200.", "HISS in our DFT code: both charges' relaxations, the points of both curves, and the searches for lower electronic states (144 atoms): 360 s on one H100.", "HISS relaxation of the perfect supercell, and band edges in the primitive cell, in our DFT code (144 atoms): 34 s on one H200.", "r²SCAN in our DFT code: both charges' relaxations, the points of both curves, and the searches for lower electronic states (144 atoms): 1,107 s on 32 vCPUs (AMD EPYC 9755).", "r²SCAN relaxation of the perfect supercell, and band edges in the primitive cell, in our DFT code (144 atoms): 17 s on 32 vCPUs (AMD EPYC)."]}